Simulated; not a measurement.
{"formula": "In(SeO3)F", "space_group": "P2_1/m", "property": "elastic stiffness", "method": {"name": "r²SCAN, from the stresses under small strains with the atoms relaxed, at 0 K", "program": "dft", "known_error": "In our tests of r²SCAN on semiconductors and insulators without moments, the bulk modulus was typically 6% from the measured one (167 crystals), and the shear modulus 4%, mostly too high (57)."}, "notes": ["The remaining notes are on the crystal's structure and ground state.", "The gap in r²SCAN is typically 20 to 30% too narrow, by our tests."], "caution": "Some of these results are doubtful; see the notes after them.", "values": {"bulk_modulus_GPa": null, "shear_modulus_GPa": null, "young_modulus_GPa": null, "poisson_ratio": null, "elastically_stable": null, "elastic_constants_GPa": null, "density_g_per_cm3": 4.8}, "structure": {"cell": {"a": 4.235, "b": 6.757, "c": 6.336, "beta": 95.54}, "sites": [["In", "2e", 0.0451, 0.25, 0.1266], ["Se", "2e", 0.8296, 0.25, 0.637], ["O", "2e", 0.1155, 0.25, 0.4714], ["O", "4f", 0.0421, 0.5722, 0.1787], ["F", "2e", 0.5433, 0.25, 0.1364]], "relaxed_in": "r²SCAN", "starting_structure": "a calculated one, made by putting other elements into a structure from the Materials Project or the Crystallography Open Database and relaxing it with the learned potential PET-OMat"}, "ground_state": {"method": "r²SCAN", "program": "dft", "energy_above_hull_meV_per_atom": 10, "magnetic_order": "none"}, "notes_on_the_results": {"notes": ["A strain of about 1% moves atoms by up to 0.20 Å, too far for the stresses to be taken as linear in it, so there are no reliable elastic constants. The crystal is very soft along that motion, or unstable. Atoms of the site O2, counting that element's sites in the structure's order, move furthest, one of them roughly along a, under the strain ε₂ = −1%, ε₄ = +1.5% (x along a and y in the plane of a and b).", "A linear fit to the stresses all the same gives, in GPa, C₁₁ = 177, C₁₂ = 20.1, C₁₃ = 41.6, C₂₂ = 149, C₂₃ = 58.3, C₃₃ = 151, C₄₄ = −12.8, C₅₅ = 14.0, C₆₆ = −7.2, C₁₅ = 4.2, C₂₅ = −10.7, C₃₅ = −28.3, C₄₆ = −37.4 (atoms relaxed under strains of about 1%, x along a and y in the plane of a and b). By those the crystal would be mechanically unstable. These numbers may be far off, and don't count as results.", "The remaining notes are on the crystal's structure and ground state.", "The crystal lies 10 meV per atom above another structure of this formula, one from OQMD in space group P-1."]}, "run_times": {"this_property": ["r²SCAN relaxation in a fixed cell for the elastic constants, 8 runs (12 atoms, 112 k-points): from 11 s (5 steps) to 23 s (7 steps) on 16 vCPUs (AMD EPYC), summing to 2.2 min."]}}